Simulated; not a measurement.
{"formula": "KNpF6", "space_group": "P-31c", "property": "magnetic ground state among collinear orders", "method": {"name": "r²SCAN+U (U = 1 eV on Np)", "program": "dft", "known_error": "Our tests don't give its error for the magnetic order of a compound of Np or Pu, and it can choose the wrong order, or give one to a crystal that really has none."}, "notes": ["The moments are spins alone, and a site's is that within a sphere whose radius is about 0.4 of its atom's shortest bond.", "The values with spin–orbit coupling rest on a further run, with no atom moved and the spins started along c. All the others leave it out. A small change in an actinide's spin doesn't show that the coupling matters little.", "The moments on neptunium are the spins alone, without the orbital moment, which opposes the spin and is usually as large or larger. The real moments on neptunium, and their order, may be quite different, or they may vanish.", "With spin–orbit coupling a gap in r²SCAN+U is usually too narrow, so it needn't be nearer the real one than the gap without."], "caution": "Some of these results are doubtful; see the notes after them.", "values": {"magnetic_order": "ferromagnetic", "kind_of_order_is_decided_in_this_method": false, "net_moment_μB_per_formula_unit": 2.0, "magnetisation_T": 0.15, "site_moments_μB": {"Np": 1.78}, "with_spin_orbit": {"sizes_of_spin_moments_μB": {"Np": 1.68}, "net_spin_moment_μB_per_formula_unit": 1.9}, "without_it_on_the_same_k_points": {"sizes_of_spin_moments_μB": {"Np": 1.78}, "net_spin_moment_μB_per_formula_unit": 2.0}}, "structure": {"cell": {"a": 5.473, "c": 12.374}, "sites": [["K", "2c", "1/3", "2/3", 0.25], ["Np", "2b", 0, 0, 0], ["F", "12i", 0.005, 0.3027, 0.1019]], "relaxed_in": "r²SCAN+U (U = 1 eV on Np)", "starting_structure": "a calculated one from the Alexandria database"}, "ground_state": {"method": "r²SCAN+U", "program": "dft", "energy_above_hull_meV_per_atom": 5}, "notes_on_the_results": {"notes": ["The lowest orders that were compared lie within 1 meV per magnetic atom of each other, so in this method the crystal would order only below about 10 K, if at all, unless other pairs of spins couple more strongly.", "The magnetic order is undecided, since the lowest states are too close to rank with confidence. One of them has opposed spins and no net moment, and the values are for another.", "This is the lowest state found from 12 collinear starts. With the full k-points, and relaxed only where that promised a gain, the best other state, in which the share of Np–Np pairs that are opposed is none at 5.47 Å and all at 6.19 Å, lies within 0.1 meV per Np of it. An order that turns over less often, as with two layers up and two down, or unevenly, as with one spin in four, lies closer to parallel spins, at 0.0 meV per Np with the full k-points, but isn't counted as the best other state.", "The electrons with a U may settle in several states, and this is the lowest that a search found in this cell."]}}